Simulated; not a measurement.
{"formula": "Mg4In5Al", "space_group": "P4/mmm", "property": "optical response and colour of a metal", "method": {"name": "r²SCAN", "program": "dft", "known_error": "In our tests on 21 metals, its reflectance near 633 nm missed the measured one by 4 percentage points in the median, but by 19 to 28 in copper, TiN and AuAl₂, and in an earlier test by 38 in VN."}, "notes": ["The spectrum is that of independent particles, without local fields or spin–orbit coupling. The free electrons' damping isn't calculated, but taken as 0.1 eV. The transitions between bands are smeared by 0.1 eV, and their lifetimes, which would smooth peaks and dips, are left out.", "A reflectance is a flat surface's at normal incidence, and the colour is that of its mirror reflection in daylight. They and ε are means over polarisations. The film is free-standing and has that mean ε, and the sunlight is AM1.5G. The sphere is far smaller than the wavelength, and a value for a range is a mean over photon energy.", "The lowest plasmon is taken as the first energy at which ε₁ rises through zero with an ε₂ under 2, or under 5 if that zero is sharp. The strongest peak of energy loss can lie far higher. Over 8 eV ε₁ often grazes zero, so the plasmon can be many eV wide, and another zero could have counted. Its energy hasn't been tested against measurement."], "values": {"unscreened_plasma_energy_of_free_electrons_eV": 8.64, "least_unscreened_plasma_energy_over_polarisations_eV": 7.47, "polarisation_of_plasmon_and_onset": "across c", "lowest_plasmon_eV": 11.71, "interband_onset_eV": null, "reflectance_percent": {"450 nm": 86, "550 nm": 88, "633 nm": 87, "650 nm": 86}, "permittivity_at_633_nm": {"ε1": -40, "ε2": 29}, "interband_ε2": {"0.5 eV": 67, "0.75 eV": 38, "1 eV": 37, "1.25 eV": 36, "1.5 eV": 32, "2 eV": 25, "3 eV": 6.0, "5 eV": 1.1}, "plasmonic_quality_−ε1/ε2_at_633_nm": 1.4, "colour_CIELAB": {"L*": 95, "a*": -1, "b*": 1, "C*": 1}, "sunlight_absorbed_by_an_opaque_piece_percent": 14, "daylight_through_a_10_nm_film_percent": 13, "width_of_hyperbolic_range_eV": 0.0, "absorption_of_a_small_sphere_in_water_um2_per_um3": {"400 to 700 nm": 4.4, "700 to 1350 nm": 1.9}, "mean_interband_ε2_from_800_to_2500_nm": 39}, "structure": {"cell": {"a": 3.215, "c": 21.661}, "sites": [["Mg", "2g", 0, 0, 0.101], ["Mg", "2g", 0, 0, 0.3022], ["In", "1c", 0.5, 0.5, 0], ["In", "2h", 0.5, 0.5, 0.2016], ["In", "2h", 0.5, 0.5, 0.4045], ["Al", "1b", 0, 0, 0.5]], "relaxed_in": "r²SCAN", "starting_structure": "a calculated one from the Alexandria database"}, "ground_state": {"method": "r²SCAN", "program": "dft", "energy_above_hull_meV_per_atom": 45, "magnetic_order": "none"}, "notes_on_the_results": {"notes": ["The free electrons' plasma energy is 8.64 eV (9.2 across c and 7.5 along c). The plasmon is given for light polarised across c, where the crystal conducts best. With the transitions between bands, the lowest plasmon lies at 11.71 eV, where that polarisation's ε₁ rises through zero and ε₂, with the free electrons' part, is 0.07.", "Up to 8 eV, the mean ε₂ of the transitions between bands has a local peak of 50 at 1.1 eV. For light polarised across c, the ε₂ of the transitions between bands is already over 1 at 0.3 eV, the lowest energy that is looked at, so no onset is given. A clear window, in which it stays under 1 just above the plasmon, is looked for only where the plasmon lies under 5 eV.", "At 633 nm, by axis, ε is −42 + 15i across c and −38 + 57i along c. Depending on the polarisation, it reflects 91% across c and 80% along c, a contrast of 11 points.", "Between 0.5 and 5 eV, a small sphere of it in water absorbs with its most prominent peak at 1.43 eV, where its cross-section for each volume is 3.4 μm² per μm³ and ε is −6.1 + 21i for the polarisation that absorbs most. By 5 eV that cross-section has risen further, to 76. The sphere's plasmon needs ε₁ near −3.5 and a small ε₂.", "From 1.50 eV to 1.75 eV, ε₁ is negative for one polarisation and positive for another. But to count as hyperbolic it has to be larger in size than ε₂ in both, and no such range is 0.05 eV wide. Within that stretch it comes nearest at 1.56 eV, where ε is −52 + 39i across c and 2.1 + 35i along c."]}, "run_times": {"this_property": ["r²SCAN single point with independent-particle optics (10 atoms, 256 k-points, 64-point k-mesh for the optics, 121 bands, k·p interpolation between the k-points): 2.6 min on 4 vCPUs (Intel Xeon)."]}}